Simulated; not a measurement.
{"title": "Surface group's replacement, on hydroxylated hexagonal La₂O₃(0001), with 10.0 OH per nm²: phenol replaces a surface OH with OPh, releasing H₂O", "sort": "surface group's replacement", "process": "Steps of this sort occur in a surface's treatment before or during atomic layer deposition. These molecules and this surface are one of many combinations that were calculated for comparison, and need not be a working process.", "equation": "OH* + phenol → OPh* + H₂O", "notation": "A star marks what is bound to the surface.", "surface": "hydroxylated hexagonal La₂O₃(0001), with 10.0 OH per nm²", "molecules": ["phenol", "H₂O, water"], "series": [{"series": "on several surfaces: phenol replaces a surface OH with OPh, releasing H₂O", "what_changes": "the surface", "here": "hydroxylated hexagonal La₂O₃(0001), with 10.0 OH per nm²"}, {"series": "on hydroxylated hexagonal La₂O₃(0001), with 10.0 OH per nm²: HY replaces a surface OH with Y, releasing H₂O", "what_changes": "the molecule HY", "here": "phenol"}], "method": {"slab": "The slab was cut from the bulk crystal, with 2 layers of five planes, of which the lowest is held. Water was split on it, at places that were sought with the learned potential PET-MAD and ranked in r²SCAN+rVV10. Its top layer is an oxyhydroxide, with one OH in twelve buried. Its back is bare and relaxed. The cell has r²SCAN+rVV10's own lattice constants. The ending has many forms. This is the lowest that a search found in this cell, and an adsorbate may bring about a lower one. For this record DFT relaxed all but the 45 held atoms of the slab's 108 (La₃₆H₁₂O₆₀), in a periodic cell of 11.79 by 11.79 Å at 120° (1.20 nm²) that is 30 Å high.", "dft": "Plane-wave PAW DFT in our DFT code, with a cutoff of 540 eV (around which the plane waves fade out), the Γ point alone, Gaussian smearing of 0.01 eV and a dipole correction. Each gas is one molecule in a box, at the same cutoff. Structures were converged on r²SCAN+rVV10's own forces, to 0.03 eV/Å unless a doubt says otherwise, by our optimiser, in which a learned potential only chooses the next point. Each energy is then a single point with a search for lower electronic states, magnetic ones included. The values in HSE06-D3(BJ), rev-vdW-DF2, RPBE and ωB97M-V are such single points on r²SCAN+rVV10's structures, and not those methods' own minima or saddles. RPBE has no dispersion term, so can put a state that dispersion binds, as it does a large adsorbed molecule, far too high.", "search": "Paths were searched with the potential PET-MAD (PET-MAD-S 1.6, learned from r²SCAN without spin), with D3(BJ) added. From 4 choices of reacting atoms it relaxed 224 poses with the bonds half made, tried to climb from 32 of them to saddles, and drove the bonds from 20 other starts, and found 41 paths, repeats included. The choices were of these sorts: in place of an OH bonded to two La, with the molecule's hydrogen going straight to the OH; in place of an OH bonded to two La, with the molecule's proton passed on by an OH bonded to three La. A second learned potential made 183 further searches for saddles and relaxed 200 poses of the adsorbed gas. 5 of the lowest paths were then tried in DFT. The record gives one that runs downhill from the gas if there is one, and otherwise the lowest, preferring those without side reactions. Each saddle has a negative curvature in DFT, and was followed down on both sides. A lower path, or another reaction altogether, may exist. Any barrier between the gas and the path's start wasn't searched for in DFT.", "zero_point_terms": "They are harmonic, from the vibrations of 20 atoms at and around the reacting bonds, with all the others held. Each is for r²SCAN+rVV10's own states, and needn't suit a method whose value is between others.", "warnings": "The optimiser's points go through the program's interface for dynamics, which can warn of a trajectory's energy whenever the search jumps to an unrelated structure. A real change of electronic state at a given structure shows against its single point, and is then listed as a doubt."}, "known_errors": ["This sort of step hasn't been checked against measurements. Where 17 of our saddles' energies from the gas were set against experiments, mostly for small molecules on silicon and metals, r²SCAN+rVV10 was off by 0.38 eV on average (70% of their mean size), and too low in 16. On the same structures the error was 0.30 eV (55%) in rev-vdW-DF2, 0.28 eV (51%) in RPBE.", "In 97 random steps of this kind, searched with one potential, a second search with twice the tries found a path more than 0.1 eV lower, or one with no barrier, in 16, where barriers averaged 0.9 eV. Three slower ones hadn't ended, and neither search can find a mechanism that wasn't among its routes.", "On our structures, mostly of non-metals, VASP's single points repeated 133 of r²SCAN+rVV10's barriers to 0.008 eV on average (1% of their mean size), and 159 reaction energies to 0.012 eV (1%). A finer k-mesh moved such values by under 0.01 eV on average (under 1%), and by 0.17 eV at most.", "Energies are electronic ones, extrapolated to no smearing, with no zero-point, thermal or entropy terms and no spin–orbit coupling. They hold for this slab and coverage, and the slab's size wasn't varied for this case."], "doubts": ["Some of these results are doubtful; see the notes after them."], "reacting_bonds": {"site_and_mechanism": "in place of an OH bonded to two La, with the molecule's proton passed on by an OH bonded to three La", "bonds_to_form": ["La78–O109", "H116–O93", "H96–O101"], "bonds_to_break": ["O109–H116", "O93–H96"], "bonds_free_to_break_or_stay": ["La78–O101", "La80–O101"]}, "outcome": "Two saddles were found on the path. The path's largest rise is from the path's end to the products apart.", "values": [{"quantity": "barrier, for a later part of the step", "definition": "The energy of saddle 2 less that of intermediate 1. It's the path's largest rise from a minimum to a later saddle. In ωB97M-V, another of the path's saddles or minima gives a larger value, which is the one given.", "eV": {"r²SCAN+rVV10": 0.03, "HSE06-D3(BJ)": 0.04, "rev-vdW-DF2": 0.05, "RPBE": 0.07, "ωB97M-V": 0.06}, "agreement": "The slab's 4 methods with dispersion span 0.03 eV.", "zero_point_term_to_add_eV": {"r²SCAN+rVV10": 0.02}}, {"quantity": "saddle's energy from the gas, for a later part of the step", "definition": "The energy of saddle 1 less that of the reactants apart. It's negative where the saddle lies below the gas's level. In rev-vdW-DF2 and RPBE, another of the path's saddles or minima gives a larger value, which is the one given.", "eV": {"r²SCAN+rVV10": -1.21, "HSE06-D3(BJ)": -1.35, "rev-vdW-DF2": -1.04, "RPBE": 0.0, "ωB97M-V": -1.01}, "agreement": "The slab's 4 methods with dispersion agree on the sign, and span 0.34 eV, or 28% of r²SCAN+rVV10's value.", "zero_point_term_to_add_eV": {"r²SCAN+rVV10": -0.07}}, {"quantity": "reverse barrier, for a part of the step", "definition": "The energy of saddle 1 less that of the path's end. It's the largest such rise on the way back from the path's end. In rev-vdW-DF2 and RPBE, another of the path's saddles or minima gives a larger value, which is the one given.", "eV": {"r²SCAN+rVV10": 0.11, "HSE06-D3(BJ)": 0.11, "rev-vdW-DF2": 0.11, "RPBE": 0.1, "ωB97M-V": 0.2}, "agreement": "The slab's 4 methods with dispersion span 0.09 eV, or 82% of r²SCAN+rVV10's value.", "zero_point_term_to_add_eV": {"r²SCAN+rVV10": -0.11}}, {"quantity": "largest rise", "definition": "Each method's own largest rise from one state to a later one, between the reactants and the products, among the states that it calculated. In r²SCAN+rVV10 it's from the path's end to the products apart.", "eV": {"r²SCAN+rVV10": 0.71, "HSE06-D3(BJ)": 0.68, "rev-vdW-DF2": 0.61, "RPBE": 0.07, "ωB97M-V": 0.57}, "agreement": "The slab's 4 methods with dispersion span 0.14 eV, or 20% of r²SCAN+rVV10's value.", "zero_point_term_to_add_eV": {"r²SCAN+rVV10": -0.12}}, {"quantity": "reaction energy", "definition": "The energy of the products apart less that of the reactants apart. It's negative where the step releases energy. The surface after was relaxed from this path's end, and may not be in its lowest form.", "eV": {"r²SCAN+rVV10": -0.62, "HSE06-D3(BJ)": -0.79, "rev-vdW-DF2": -0.54, "RPBE": -0.11, "ωB97M-V": -0.65}, "agreement": "The slab's 4 methods with dispersion agree on the sign, and span 0.25 eV, or 40% of r²SCAN+rVV10's value. RPBE, without dispersion, has the same sign as r²SCAN+rVV10.", "zero_point_term_to_add_eV": {"r²SCAN+rVV10": -0.08}}, {"quantity": "reaction energy before anything leaves", "definition": "The energy of the path's end less that of the reactants apart.", "eV": {"r²SCAN+rVV10": -1.32, "HSE06-D3(BJ)": -1.47, "rev-vdW-DF2": -1.15, "RPBE": -0.1, "ωB97M-V": -1.21}, "agreement": "The slab's 4 methods with dispersion agree on the sign, and span 0.32 eV, or 24% of r²SCAN+rVV10's value. RPBE, without dispersion, has the same sign as r²SCAN+rVV10.", "zero_point_term_to_add_eV": {"r²SCAN+rVV10": 0.04}}, {"quantity": "desorption energy of what leaves", "definition": "The energy of the products apart less that of the path's end. It includes the surface's relaxation afterwards, and no barrier to it was searched for.", "eV": {"r²SCAN+rVV10": 0.71, "HSE06-D3(BJ)": 0.68, "rev-vdW-DF2": 0.61, "RPBE": -0.01, "ωB97M-V": 0.57}, "agreement": "The slab's 4 methods with dispersion agree on the sign, and span 0.14 eV, or 20% of r²SCAN+rVV10's value.", "zero_point_term_to_add_eV": {"r²SCAN+rVV10": -0.12}}], "rate_constants": {"about": "log₁₀ of rates in s⁻¹ over one saddle at one site, by harmonic transition-state theory. Each takes its method's energies, and r²SCAN+rVV10's quantum vibrations of the atoms that the zero-point terms cover, with those under 50 cm⁻¹ raised to that. The spread is that of the methods with dispersion. It isn't the whole error, since tunnelling, other paths, anharmonic motion and the other atoms' entropy are left out. None is given where a barrier is too low for the theory, or from a molecule that the method binds by under 3kT. They haven't been checked against measurements, and aren't rates of growth or etching.", "tables": [{"of": "From intermediate 1 over saddle 2. That saddle is only a later part's, and an earlier one may lie higher. In ωB97M-V another saddle or minimum gives a larger rise, so there the step is probably slower. The products lie above this saddle, so the whole step can be far slower.", "rates": [{"celsius": 100, "log10_per_second": {"r²SCAN+rVV10": 11.6, "HSE06-D3(BJ)": 11.4, "rev-vdW-DF2": 11.3, "RPBE": null, "ωB97M-V": null}}, {"celsius": 200, "log10_per_second": {"r²SCAN+rVV10": 11.7, "HSE06-D3(BJ)": 11.6, "rev-vdW-DF2": 11.5, "RPBE": null, "ωB97M-V": null}}, {"celsius": 300, "log10_per_second": {"r²SCAN+rVV10": 11.8, "HSE06-D3(BJ)": 11.7, "rev-vdW-DF2": 11.6, "RPBE": null, "ωB97M-V": null}}, {"celsius": 400, "log10_per_second": {"r²SCAN+rVV10": 11.8, "HSE06-D3(BJ)": 11.7, "rev-vdW-DF2": 11.7, "RPBE": null, "ωB97M-V": null}}]}, {"of": "Backwards from the path's end over saddle 1. The molecule can desorb instead, so this doesn't rank gases by how readily they react. That saddle is only a later part's, and an earlier one may lie higher. In RPBE another saddle or minimum gives a larger rise, so there the step is probably slower.", "rates": [{"celsius": 100, "log10_per_second": {"r²SCAN+rVV10": null, "HSE06-D3(BJ)": null, "rev-vdW-DF2": null, "RPBE": null, "ωB97M-V": 11.6}}, {"celsius": 200, "log10_per_second": {"r²SCAN+rVV10": null, "HSE06-D3(BJ)": null, "rev-vdW-DF2": null, "RPBE": null, "ωB97M-V": 12.0}}]}]}, "notes": ["A separate search over sites and conformers found no product of this equation alone that lies more than 0.05 eV below this path's."], "states": {"about": "All of these are r²SCAN+rVV10's, unless a key names another method. An atom's number is its place in the cell, and a bonded neighbour is any atom within about 1.3 times the sum of the covalent radii, which at a saddle can be a mere contact. Energies count from the surface before the step, with any arriving gas far away. An imaginary wavenumber is from DFT's curvature along a direction that the optimiser's model gave, so its size is a lower limit. Stiff vibrations are the harmonic ones above 1300 cm⁻¹, of the atoms around the reacting bonds alone. A slab's gap and edges are those of the whole thin slab at its k-points, surface states and underside included, so they aren't the material's own. Where a molecule has no bound empty level, its LUMO is a state of its box. The dipole is the whole cell's, and is positive where its positive end is on top.", "in_order": [{"state": "the surface before the step", "is": "a minimum", "lengths_Å": {"H96–O101": 2.12, "O93–H96": 0.97, "La78–O101": 2.5, "La80–O101": 2.48}, "stiff_vibrations_per_cm": [3706, 3827], "bonded_neighbours_Å": {"La78": "8 O at 2.44 to 2.71", "La80": "8 O at 2.33 to 2.79", "O93": "H96 0.97, La74 2.48, La78 2.57", "H96": "O93 0.97", "O101": "H104 0.96, La80 2.48, La78 2.50"}, "bader_charges_e": {"La78": 2.17, "La80": 2.15, "O93": -1.32, "H96": 0.56, "O101": -1.28}, "gap_eV": {"r²SCAN+rVV10": 3.76, "HSE06-D3(BJ)": 4.39}, "band_edges_from_the_vacuum_eV": {"r²SCAN+rVV10": {"highest_filled": -4.61, "lowest_empty": -0.85}, "HSE06-D3(BJ)": {"highest_filled": -5.22, "lowest_empty": -0.83}}, "dipole_e_Å": 0.69}, {"state": "the arriving gas", "is": "a molecule of C₆H₆O", "lengths_Å": {"O109–H116": 0.96}, "bonded_neighbours_Å": {"O109": "H116 0.96, C110 1.36", "H116": "O109 0.96"}, "bader_charges_e": {"O109": -1.15, "H116": 0.58}, "homo_lumo_gap_eV": {"r²SCAN+rVV10": 4.66, "HSE06-D3(BJ)": 5.45}}, {"state": "the path's start", "is": "a minimum", "energy_eV": -1.23, "lengths_Å": {"La78–O109": 3.43, "H116–O93": 0.96, "H96–O101": 1.45, "O109–H116": 2.44, "O93–H96": 1.05, "La78–O101": 2.64, "La80–O101": 2.48}, "bonded_neighbours_Å": {"La78": "8 O at 2.41 to 2.86, H96 2.68", "La80": "8 O at 2.32 to 2.87", "O93": "H116 0.96, H96 1.05, La74 2.63, La78 2.86", "H96": "O93 1.05, La78 2.68", "O101": "H104 0.96, La80 2.48, La78 2.64", "O109": "C110 1.30", "H116": "O93 0.96"}, "bader_charges_e": {"La78": 2.15, "La80": 2.18, "O93": -1.28, "H96": 0.64, "O101": -1.29, "O109": -1.28, "H116": 0.6, "sum over the atoms from the gas": -0.22}, "gap_eV": {"r²SCAN+rVV10": 3.73, "HSE06-D3(BJ)": 4.29}, "dipole_e_Å": 0.2}, {"state": "saddle 1", "is": "a saddle", "energy_eV": -1.21, "lengths_Å": {"La78–O109": 3.44, "H116–O93": 0.96, "H96–O101": 1.21, "O109–H116": 2.57, "O93–H96": 1.2, "La78–O101": 2.74, "La80–O101": 2.55}, "angles_deg": {"H116–O109–La78": 61, "O101–La78–O109": 60, "O109–H116–O93": 119, "H96–O93–H116": 106, "O93–H96–O101": 164, "La78–O101–H96": 72, "La80–O101–H96": 113}, "imaginary_wavenumber_per_cm": 266, "bonded_neighbours_Å": {"La78": "8 O at 2.41 to 2.74, H96 2.63", "La80": "8 O at 2.31 to 2.85", "O93": "H116 0.96, H96 1.20, La74 2.56, La78 2.74", "H96": "O93 1.20, O101 1.21, La78 2.63", "O101": "H104 0.96, H96 1.21, La80 2.55, La78 2.74", "O109": "C110 1.30", "H116": "O93 0.96"}, "bader_charges_e": {"La78": 2.15, "La80": 2.17, "O93": -1.28, "H96": 0.63, "O101": -1.28, "O109": -1.28, "H116": 0.58}, "gap_eV": {"r²SCAN+rVV10": 3.74, "HSE06-D3(BJ)": 4.29}, "dipole_e_Å": 0.19}, {"state": "intermediate 1", "is": "a minimum", "energy_eV": -1.24, "lengths_Å": {"La78–O109": 3.41, "H116–O93": 0.96, "H96–O101": 1.04, "O109–H116": 2.62, "O93–H96": 1.48, "La78–O101": 2.87, "La80–O101": 2.65}, "bonded_neighbours_Å": {"La78": "8 O at 2.41 to 2.87", "La80": "8 O at 2.30 to 2.83", "O93": "H116 0.96, La74 2.48, La78 2.63", "H96": "O101 1.04", "O101": "H104 0.97, H96 1.04, La80 2.65, La78 2.87", "O109": "C110 1.30", "H116": "O93 0.96"}, "bader_charges_e": {"La78": 2.15, "La80": 2.17, "O93": -1.29, "H96": 0.64, "O101": -1.28, "O109": -1.28, "H116": 0.56}, "gap_eV": {"r²SCAN+rVV10": 3.78, "HSE06-D3(BJ)": 4.31}, "dipole_e_Å": 0.2}, {"state": "saddle 2", "is": "a saddle", "energy_eV": -1.22, "lengths_Å": {"La78–O109": 3.26, "H116–O93": 0.96, "H96–O101": 1.0, "O109–H116": 2.27, "O93–H96": 1.72, "La78–O101": 2.83, "La80–O101": 2.7}, "angles_deg": {"H116–O109–La78": 63, "O101–La78–O109": 52, "O109–H116–O93": 126, "H96–O93–H116": 91, "O93–H96–O101": 147, "La78–O101–H96": 75, "La80–O101–H96": 99}, "imaginary_wavenumber_per_cm": 39, "bonded_neighbours_Å": {"La78": "8 O at 2.41 to 2.83, H99 2.68", "La80": "8 O at 2.30 to 2.81", "O93": "H116 0.96, La74 2.43, La78 2.61", "H96": "O101 1.00", "O101": "H104 0.99, H96 1.00, La80 2.70, La78 2.83", "O109": "C110 1.31", "H116": "O93 0.96"}, "bader_charges_e": {"La78": 2.15, "La80": 2.16, "O93": -1.31, "H96": 0.62, "O101": -1.29, "O109": -1.28, "H116": 0.57}, "gap_eV": {"r²SCAN+rVV10": 3.84, "HSE06-D3(BJ)": 4.32}, "dipole_e_Å": 0.24}, {"state": "the path's end", "is": "a minimum", "energy_eV": -1.32, "lengths_Å": {"La78–O109": 2.91, "H116–O93": 0.96, "H96–O101": 1.0, "O109–H116": 2.0, "O93–H96": 2.75, "La78–O101": 2.83, "La80–O101": 2.63}, "bonded_neighbours_Å": {"La78": "9 O at 2.43 to 2.91, H99 2.65", "La80": "8 O at 2.29 to 3.05", "O93": "H116 0.96, La74 2.46, La78 2.55, La81 2.83", "H96": "O101 1.00", "O101": "H96 1.00, H104 1.01, La80 2.63, La78 2.83", "O109": "C110 1.31, La78 2.91", "H116": "O93 0.96"}, "bader_charges_e": {"La78": 2.17, "La80": 2.15, "O93": -1.33, "H96": 0.62, "O101": -1.32, "O109": -1.28, "H116": 0.58}, "gap_eV": {"r²SCAN+rVV10": 3.96, "HSE06-D3(BJ)": 4.46}, "dipole_e_Å": 0.32}, {"state": "the surface after the step", "is": "a minimum", "lengths_Å": {"La78–O109": 2.56, "H116–O93": 0.96, "O109–H116": 2.35}, "bonded_neighbours_Å": {"La78": "8 O at 2.43 to 2.69", "La80": "8 O at 2.31 to 2.82", "O93": "H116 0.96, La74 2.49, La78 2.59, La81 3.04", "O109": "C110 1.31, La78 2.56, La80 2.56", "H116": "O93 0.96"}, "bader_charges_e": {"La78": 2.17, "La80": 2.16, "O93": -1.31, "O109": -1.31, "H116": 0.55}, "gap_eV": {"r²SCAN+rVV10": 3.82, "HSE06-D3(BJ)": 4.35}, "band_edges_from_the_vacuum_eV": {"r²SCAN+rVV10": {"highest_filled": -4.84, "lowest_empty": -1.01}, "HSE06-D3(BJ)": {"highest_filled": -5.34, "lowest_empty": -0.99}}, "dipole_e_Å": 0.53, "other_bonds_since_the_reactants": "La80–O109 formed"}, {"state": "the leaving gas", "is": "a molecule of H₂O", "lengths_Å": {"H96–O101": 0.96}, "stiff_vibrations_per_cm": [1641, 3811, 3912], "bonded_neighbours_Å": {"H96": "O101 0.96", "O101": "H96 0.96, H104 0.96"}, "bader_charges_e": {"H96": 0.57, "O101": -1.13}, "homo_lumo_gap_eV": {"r²SCAN+rVV10": 7.22, "HSE06-D3(BJ)": 7.97}}]}, "structures": {"about": "Positions in Å of the reacting groups and the atoms that hold them, with the vacuum along +z. The slab is periodic in its plane, so two bonded atoms may be printed a cell apart. The minima and saddles are r²SCAN+rVV10's.", "the path's start": "La74 2.07 7.98 15.93; La78 -0.02 11.02 15.61; La80 -2.07 8.00 15.94; La81 3.86 11.59 15.76; O93 1.21 9.64 17.79; H96 0.16 9.58 17.86; O101 -1.25 9.71 17.54; H104 -1.57 10.34 18.19; O109 0.05 12.33 18.78; C110 -0.20 13.50 19.28; C111 0.80 14.50 19.44; C112 0.50 15.74 19.98; C113 -0.80 16.08 20.35; C114 -1.80 15.12 20.21; C115 -1.52 13.87 19.69; H116 1.46 10.39 18.34; H117 1.82 14.24 19.20; H118 1.30 16.45 20.15; H119 -1.02 17.05 20.79; H120 -2.82 15.35 20.52; H121 -2.28 13.10 19.65", "saddle 1": "La74 2.07 7.98 15.95; La78 0.00 11.02 15.60; La80 -2.06 7.99 15.93; La81 3.83 11.61 15.78; O93 1.20 9.66 17.66; H96 0.01 9.60 17.81; O101 -1.19 9.65 17.66; H104 -1.50 10.34 18.26; O109 -0.02 12.34 18.78; C110 -0.27 13.52 19.28; C111 0.73 14.52 19.44; C112 0.43 15.76 19.97; C113 -0.87 16.10 20.35; C114 -1.87 15.13 20.21; C115 -1.59 13.88 19.69; H116 1.51 10.34 18.27; H117 1.75 14.26 19.19; H118 1.23 16.48 20.14; H119 -1.09 17.06 20.78; H120 -2.89 15.36 20.52; H121 -2.35 13.11 19.66", "saddle 2": "La74 2.10 8.00 15.93; La78 0.02 11.03 15.66; La80 -2.05 8.00 15.91; La81 3.76 11.63 15.85; O93 1.47 9.80 17.44; H96 -0.14 9.36 17.83; O101 -1.10 9.63 17.84; H104 -1.02 10.47 18.37; O109 -0.04 11.93 18.79; C110 -0.54 13.02 19.31; C111 0.17 14.25 19.28; C112 -0.39 15.42 19.79; C113 -1.68 15.43 20.33; C114 -2.39 14.23 20.37; C115 -1.84 13.06 19.88; H116 1.52 10.38 18.21; H117 1.18 14.26 18.89; H118 0.18 16.34 19.76; H119 -2.10 16.34 20.74; H120 -3.38 14.21 20.82; H121 -2.39 12.12 19.94", "the path's end": "La74 2.15 7.99 15.89; La78 0.04 11.00 15.83; La80 -2.11 8.05 15.78; La81 3.70 11.64 15.89; O93 1.87 9.99 17.29; H96 -0.40 8.55 17.85; O101 -1.04 9.31 17.82; H104 -0.66 10.07 18.36; O109 0.05 11.49 18.70; C110 -0.73 12.36 19.29; C111 -0.41 13.74 19.33; C112 -1.26 14.67 19.91; C113 -2.48 14.27 20.47; C114 -2.81 12.92 20.44; C115 -1.96 11.98 19.86; H116 1.56 10.30 18.15; H117 0.54 14.07 18.91; H118 -0.96 15.71 19.95; H119 -3.14 15.00 20.93; H120 -3.75 12.59 20.88; H121 -2.23 10.93 19.85"}, "notes_on_the_results": {"doubts": ["The old group bridged, but at the path's end O109 has no bond to La80. The new group takes that place only once the old one has gone, as the reaction energy includes.", "At the path's start O109–H116 parted already. No saddle was located for that, and one may lie higher.", "One of the potential's lowest adsorbed complexes reacted as DFT relaxed it, by this step or another, so there may be a way with no barrier, or a deeper well before the saddle."]}, "run_times": ["search for the step's paths with the learned potential PET-MAD and D3(BJ) (121 atoms): 2,822 s on 16 vCPUs (AMD EPYC).", "first guesses at the step's saddles with the learned potential PET-MAD and D3(BJ) (121 atoms): 645 s on 16 vCPUs (Intel Xeon).", "searches for saddles and their ends with a learned potential, and not DFT, 3 runs (121 atoms): 11 to 172 s each on one shared H100.", "turning groups about their bonds, with no energies: 4 s on 4 vCPUs (AMD EPYC).", "relaxations with a learned potential, and not DFT, 2 runs (118 to 121 atoms): 50 to 58 s each on one shared H100.", "checks of the proposed structures with the learned potential PET-MAD and D3(BJ), 2 runs (121 atoms): 50 to 374 s each on 8 vCPUs (AMD EPYC, Intel Xeon).", "r²SCAN+rVV10 relaxation in our DFT code, with the learned potential PET-MAD choosing the steps, 11 runs (108 to 121 atoms): 47 to 221 s each on 16 vCPUs (AMD EPYC, Intel Xeon).", "r²SCAN+rVV10 single point in our DFT code, with a search for lower electronic states, 16 runs (108 to 121 atoms): 65 to 499 s each on 16 vCPUs (AMD EPYC, AMD EPYC 9755, Intel Xeon).", "r²SCAN+rVV10 relaxation of a molecule in our DFT code, with the learned potential PET-MAD choosing the steps, 2 runs (3 to 13 atoms): 36 to 38 s each on 8 vCPUs (AMD EPYC, Intel Xeon).", "r²SCAN+rVV10 single point of a molecule in our DFT code, with a search for lower electronic states, 2 runs (3 to 13 atoms): 23 to 88 s each on 8 vCPUs (AMD EPYC 9755).", "r²SCAN+rVV10 search for saddles and their ends in our DFT code, with the learned potential PET-MAD choosing the steps (121 atoms): 1,396 s on 16 vCPUs (AMD EPYC).", "search for the lowest product with the learned potential PET-MAD and D3(BJ) (121 atoms): 494 s on 16 vCPUs (Intel Xeon).", "rev-vdW-DF2 single point of a molecule in our DFT code, with a search for lower electronic states, 2 runs (3 to 13 atoms): 14 to 60 s each on 8 vCPUs (Intel Xeon).", "RPBE single point of a molecule in our DFT code, with a search for lower electronic states, 2 runs (3 to 13 atoms): 18 to 25 s each on 8 vCPUs (AMD EPYC, Intel Xeon).", "HSE06-D3(BJ) single point of a molecule in our DFT code, with a search for lower electronic states, 2 runs (3 to 13 atoms): 36 to 37 s each on 8 vCPUs (Intel Xeon).", "ωB97M-V single point of a molecule in our DFT code, with a search for lower electronic states, 2 runs (3 to 13 atoms): 48 to 106 s each on 8 vCPUs (AMD EPYC, AMD EPYC 9755).", "rev-vdW-DF2 single point in our DFT code, with a search for lower electronic states (108 atoms): 65 s on 16 vCPUs (AMD EPYC).", "RPBE single point in our DFT code, with a search for lower electronic states (108 atoms): 53 s on 16 vCPUs (AMD EPYC).", "HSE06-D3(BJ) single point in our DFT code, with a search for lower electronic states (108 atoms): 20 s on one H200.", "ωB97M-V single point in our DFT code, with a search for lower electronic states (108 atoms): 35 s on one H200.", "rev-vdW-DF2 single points on 6 structures in our DFT code, with a search for lower electronic states (121 atoms): 409 s on 16 vCPUs (AMD EPYC).", "RPBE single points on 6 structures in our DFT code, with a search for lower electronic states (121 atoms): 360 s on 16 vCPUs (Intel Xeon).", "HSE06-D3(BJ) single points on 6 structures in our DFT code, with a search for lower electronic states (121 atoms): 2,434 s on 16 vCPUs (AMD EPYC 9755).", "ωB97M-V single points on 6 structures in our DFT code, with a search for lower electronic states (121 atoms): 8,305 s on 16 vCPUs (Intel Xeon 6975P-C).", "r²SCAN+rVV10 force constants by finite differences in our DFT code, 7 runs (108 to 121 atoms): 340 to 2,036 s each on 16 vCPUs (AMD EPYC, Intel Xeon).", "r²SCAN+rVV10 force constants by finite differences in our DFT code, 2 runs (3 to 13 atoms): 54 to 335 s each on 8 vCPUs (AMD EPYC, Intel Xeon)."]}